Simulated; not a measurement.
{"formula": "Ce3Co11B4", "space_group": "P6/mmm", "property": "electric field gradients and quadrupole couplings", "method": {"name": "r²SCAN", "program": "dft", "known_error": "In our tests on 74 crystals, none a known magnet or with a U, 83 quadrupole couplings lay typically 10% from the measured ones, but small ones can be far off, and in four salts with nearly degenerate d orbitals Fe's Mössbauer splittings were mostly 1.6 to 3 times too large."}, "notes": ["The gradients are for atoms at rest. Vzz is the tensor's principal value of largest size. A coupling is the size of eQVzz/h, for the isotope's tabulated quadrupole moment Q (Stone, IAEA, INDC(NDS)-0833, 2021). A site's number counts its element's sites in the structure's order.", "Spin–orbit coupling is left out, which can move the gradients at and beside Ce. In our tests it moved some heavy elements' by next to nothing, and Bi's in Bi₂Se₃ by over half.", "The gradients are those of the magnetic state, whose order, uneven filling of the orbitals or slight distortion can give a site a gradient or an asymmetry that the structure's symmetry forbids. Where it makes a site's atoms differ, the largest is given. An NQR line leaves out the hyperfine field of that order, which would split it.", "The remaining notes are on the crystal's structure and ground state.", "r²SCAN leaves the 4f electron of trivalent Ce at the Fermi level, which can make an insulator a metal. A partly filled 4f shell has several states in r²SCAN, and a calculation can end in one that is up to 0.1 eV per atom above the lowest. r²SCAN puts the magnetic metals Cr, Fe and Co too low in energy beside many of their compounds, so one that has been made can seem unstable, most of all where that element is among its competing phases.", "r²SCAN can give a metal moments that are too large, or that the real one lacks, and can choose the wrong order."], "caution": "Some of these results are doubtful; see the notes after them.", "values": {"sites": {"Ce1": {"Vzz_1e21_V_per_m2": null}, "Ce2": {"Vzz_1e21_V_per_m2": null}, "Co1": {"Vzz_1e21_V_per_m2": -2.14, "asymmetry": 0.0, "isotope": "59Co", "quadrupole_coupling_size_MHz": 21.7, "highest_NQR_line_MHz": 4.66}, "Co2": {"Vzz_1e21_V_per_m2": 0.26, "asymmetry": 0.67, "isotope": "59Co", "quadrupole_coupling_size_MHz": 2.66, "highest_NQR_line_MHz": 0.543}, "Co3": {"Vzz_1e21_V_per_m2": -2.72, "asymmetry": 0.18, "isotope": "59Co", "quadrupole_coupling_size_MHz": 27.6, "highest_NQR_line_MHz": 5.9}, "B": {"Vzz_1e21_V_per_m2": -0.16, "asymmetry": 0.0, "Vzz_axis": "along c", "isotope": "11B", "quadrupole_coupling_size_MHz": 0.154, "highest_NQR_line_MHz": 0.077}}}, "structure": {"cell": {"a": 5.082, "c": 9.59}, "sites": [["Ce", "1a", 0, 0, 0], ["Ce", "2e", 0, 0, 0.3415], ["Co", "2c", "1/3", "2/3", 0], ["Co", "3g", 0.5, 0, 0.5], ["Co", "6i", 0.5, 0, 0.2036], ["B", "4h", "1/3", "2/3", 0.3505]], "relaxed_in": "r²SCAN", "starting_structure": "a measured one from the Crystallography Open Database"}, "ground_state": {"method": "r²SCAN", "program": "dft", "energy_above_hull_meV_per_atom": 14, "magnetic_order": "ferrimagnetic", "kind_of_order_is_decided_in_this_method": false}, "notes_on_the_results": {"notes": ["In 10²¹ V/m², Vzz comes out as +21.4 (asymmetry 0.00) at Ce1 and +36.5 (asymmetry 0.00) at Ce2. That isn't given as a value, since the f shell may be partly filled, and this calculation can't be relied on for which of its orbitals are filled.", "By Löwdin's projections, B's p orbital along the axis of Vzz holds 0.95 electrons, and the two across it 0.91 each on average. These counts move charge from anions to cations, so they compare only between sites with like neighbours, and to about 0.03 electron. In our tests an imbalance of under 0.2 electron followed the gradient poorly.", "At Co1, Co2 and Co3, a coarser mesh of k-points may change the gradient by up to a quarter, or by 0.04 × 10²¹ V/m² where it is small.", "The remaining notes are on the crystal's structure and ground state.", "The magnetic order is undecided, since the lowest states are too close to rank with confidence."]}, "run_times": {"this_property": ["r²SCAN single point with electric field gradients, 2 runs (18 atoms, spin-polarised): 82 s (600 k-points) and 97 s (1,183 k-points) on 16 vCPUs (AMD EPYC).", "r²SCAN single point (18 atoms, 600 k-points, spin-polarised): 86 s on 16 vCPUs (AMD EPYC).", "Together these used 71 vCPU-minutes."]}}